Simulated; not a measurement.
{"formula": "KEuGeS4", "space_group": "P2_1", "property": "the optical frequencies, with the atoms that move in each", "method": {"name": "lattice dynamics at Γ, starting from the crystal as relaxed in B3LYP", "program": "our DFT code", "as_run": ["Our DFT code calculated the vibrations at Γ by perturbation theory in B3LYP, for the relaxed crystal, in its magnetic order. The force constants come from a coarser k-mesh than usual, on which soft polar vibrations come out too soft."], "in_general": "The harmonic frequencies at the zone centre of the primitive cell are calculated in the ground state's own method and magnetic order, for a metal or an insulator. They leave out the longitudinal shift, anharmonicity and the rest of the zone, so they can't show that a crystal is stable. Against 15 or more crystals' measurements, r²SCAN's and HSE06's highest frequency was typically 2 or 3% off, more if soft. Our DFT code gives the force constants, or VASP the forces on displaced atoms, from which our own scripts take them. The scripts impose the crystal's symmetry and the acoustic sum rule, and find the modes."}, "notes": ["Our DFT code calculated the vibrations at Γ by perturbation theory in B3LYP, for the relaxed crystal, in its magnetic order. The force constants come from a coarser k-mesh than usual, on which soft polar vibrations come out too soft."], "caution": "Some of these results are doubtful; see the notes after them.", "values": {"lowest_optical_vibration_at_Γ_in_cm⁻¹": null, "highest_vibration_at_Γ_without_the_longitudinal_shift_in_cm⁻¹": null}, "structure": {"cell": {"a": 6.778, "b": 6.913, "c": 8.813, "beta": 106.17}, "sites": [["K", "2a", 0.2286, 0, 0.432], ["Eu", "2a", 0.2681, 0.9724, 0.9453], ["Ge", "2a", 0.2718, 0.5196, 0.1756], ["S", "2a", 0.0699, 0.5853, 0.9338], ["S", "2a", 0.0676, 0.5257, 0.3319], ["S", "2a", 0.4871, 0.2487, 0.7788], ["S", "2a", 0.4627, 0.2523, 0.197]], "relaxed_in": "B3LYP", "starting_structure": "a measured one from the Crystallography Open Database"}, "notes_on_the_results": {"notes": ["This tool's values are printed only as calculated, and are too unsure to count as results. It has a soft vibration that may be polar, which may need a finer k-mesh than is used for a cell of this size.", "Optical vibrations at Γ in cm⁻¹, each with the element that has the largest share of its kinetic energy: 44 (87% K), 53 (90% K), 63 (88% K), 63 (88% K), 71 (64% Eu), 74 (43% Eu), 76 (33% S), 87 (64% S), 88 (47% Eu), 95 (33% K), 100 (54% K), 102 (86% K), 109 (52% S), 113 (53% S), 117 (37% Eu), 124 (71% S), 129 (93% S), 133 (47% Eu), 136 (61% S), 147 (79% S), 157 (97% S), 173 (86% S), 183 (85% S), 188 (94% S), 194 (82% S), 215 (93% S), 219 (84% S), 223 (86% S), 230 (81% S), 235 (89% S), 244 (94% S), 358 (92% S), 361 (88% S), 369 (79% S), 370 (76% S), 379 (68% S), 382 (66% S), 398 (66% S), 400 (65% S).", "Each element's frequency in cm⁻¹, if one of its atoms moved in every primitive cell, all in step, with the other atoms held, as a root mean square over sites and directions: K 74, Eu 104, Ge 244 and S 238. The root mean square of all the frequencies at Γ, with the three acoustic ones as zero, is 208 cm⁻¹."]}, "run_times": {"this_calculation": ["Our DFT code, B3LYP DFPT Γ-point phonons with their ground state (14 atoms, 12 k-points, spin-polarised): 2.8 h on 32 vCPUs (AMD EPYC)."]}}